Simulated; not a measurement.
{"formula": "Hg2GeTe4", "space_group": "I-4", "property": "effective masses", "method": {"name": "r²SCAN+rVV10 without spin–orbit coupling or phonons, as the bare bands' conductivity masses, averaged over each edge's carriers at 300 K", "program": "The DFT code and BoltzTraP2 26.3.1", "known_error": "In our tests against HSE06 with spin–orbit coupling, r²SCAN's mean masses were 8% off for the electrons of 12 semiconductors and 13% off for the holes of nine, which were mostly too light."}, "notes": ["A carrier's mass is the harmonic mean over directions.", "The distance to the next band is the least at one k-point, among the states within 0.1 eV of the edge.", "A density-of-states mass gives the effective density of states at 300 K, and can lie under the conductivity mass where a band isn't parabolic.", "Spin–orbit coupling on its heavy atoms can change the masses markedly.", "Spin–orbit coupling splits a degenerate valence top, and can make the holes' density-of-states mass lighter.", "The remaining notes are on the crystal's structure and ground state.", "The ground state's two gaps alone don't show whether spin–orbit coupling has inverted the bands.", "With spin–orbit coupling a gap in r²SCAN+rVV10 is usually too narrow, unless the bands are inverted, so it needn't be nearer the real one than the gap without."], "caution": "The crystal's structure or ground state is in some doubt; see the notes after the results.", "structure": {"cell": {"a": 6.129, "c": 12.134}, "sites": [["Hg", "2a", 0, 0, 0], ["Hg", "2c", 0, 0.5, 0.25], ["Ge", "2b", 0, 0, 0.5], ["Te", "8g", 0.1985, 0.2653, 0.6347]], "relaxed_in": "r²SCAN+rVV10", "starting_structure": "a calculated one, made by putting other elements into a structure from the Materials Project or the Crystallography Open Database and relaxing it with the learned potential PET-OMat"}, "values": {"electron_mass_mₑ": 0.08, "electron_masses_by_direction_mₑ": {"in the ab plane": 0.074, "along c": 0.096}, "electron_density_of_states_mass_mₑ": 0.071, "effective_density_of_conduction_states_at_300_K_per_cm3": 4.7e+17, "conduction_bottom_at": "Γ", "distance_to_the_next_conduction_band_eV": 1.0, "hole_mass_mₑ": 0.4, "hole_masses_by_direction_mₑ": {"in the ab plane": 0.39, "along c": 0.43}, "hole_density_of_states_mass_mₑ": 0.95, "effective_density_of_valence_states_at_300_K_per_cm3": 2.3e+19, "valence_top_at": "Γ", "distance_to_the_next_valence_band_eV": 0.0}, "measured": ["Measured: hole mass 0.21 m_e (polycrystal, 323 K, density-of-states mass from Seebeck and Hall data)."], "ground_state": {"method": "r²SCAN+rVV10", "program": "dft", "energy_above_hull_meV_per_atom": 0, "magnetic_order": "none"}, "notes_on_the_results": {"notes": ["Two bands meet at the valence top, to within 5 meV.", "The remaining notes are on the crystal's structure and ground state.", "In r²SCAN+rVV10, a gap as narrow as this crystal's is often half the real one, or less."]}, "run_times": {"this_property": ["r²SCAN+rVV10 single point with band energies (7 atoms, 5×5×5 k-mesh, bands at 39 k-points): 32 s on 4 vCPUs (Intel Xeon).", "r²SCAN+rVV10 single point with band energies, 5 runs (7 atoms, 5×5×5 k-mesh): from 11 s (bands at 258 k-points) to 26 s (bands at 320 k-points) on 16 vCPUs, summing to 84 s.", "BoltzTraP2, band interpolation and Boltzmann transport (7 atoms, 4 bands, 724 irreducible k-points): 32 s on 4 vCPUs (AMD EPYC).", "Together these used 27 vCPU-minutes."]}}